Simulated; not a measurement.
{"defect": "a vacancy of O", "passivant": "H", "place": "1.8 Å into the amorphous SiO₂ from interface 1, monolayer MoS₂ under amorphous SiO₂", "stack": "amorphous SiO₂ on monolayer MoS₂", "series": ["the passivants of one O vacancy (at O149, a vacancy of O) in a stack of amorphous SiO₂ on monolayer MoS₂, by the passivant"], "model": "The clean cell has 183 atoms and is 12.7 × 11.0 Å in the plane. It repeats 6 Å of monolayer MoS₂ and 16 Å of amorphous SiO₂, with no vacuum. The periodic stack alternates unstrained monolayer MoS₂ with amorphous SiO₂, whose outermost O atoms are 14 Å apart, across van der Waals gaps. The oxide's faces have 2.9 hydroxyl groups per nm². The oxide was melted and quenched alone, between flat walls, on the learned potential NEP89, and then annealed on the learned potential PET-MAD, while a restraint kept the film from polarising along the normal. This one was chosen from 8 that r²SCAN+rVV10 relaxed, by their energies, gaps, built-in fields and odd coordinations. r²SCAN+rVV10 aged it by keeping whichever of 84 local disturbances lowered it, and relaxed its atoms and its period. It is one model of many possible local structures.", "method": "Plane-wave PAW DFT in our DFT code, with waves that fade out about a cutoff of 510 eV and end at 561, the one k-point (¼, ¼, ¼) and 0.01 eV of Gaussian smearing. The meta-GGA r²SCAN and the screened hybrid HSE06 each relaxed all the atoms, at a fixed lattice. In this stack r²SCAN has rVV10 and HSE06 has D3(BJ), and the others have no dispersion. In the model that corrects for periodic images, the sheet has its bulk crystal's permittivities over one layer's spacing, and a further 0.6 Å of vacuum, with smoothed edges, parts it from the insulator on each side. That width was fitted to the far atoms' potentials in 58 charged states of such stacks with glasses, and in five with h-BN. The learned potential PET-MAD, which knows no charge, relaxed 48 starts of the bare defect and 46 with the passivant, and proposed their forms. Rough neutral single points, and then the relaxed states' orbitals, suggested which charges could be stable with the Fermi level between about -1.6 and 3.7 eV on HSE06's scale below. No charge past ±4 was tried, nor past ±2 in a cell that differs from the clean one only by an O atom or an added H. r²SCAN relaxed the likeliest forms, and any that were built by rule, with the charge +2, +1 or 0 when bare and +3, +2, +1, 0 or −1 with the passivant. In each charge that the bare defect or the passivated one held, it also relaxed any new form among the lowest two that another learned potential found from those forms and 32 or more distortions. For the bare and the passivated defect that search had two rounds, whose starts and forms are counted together, repeats included. The second had more and other distortions, and handed up to twice as many forms to r²SCAN. HSE06 relaxed the lowest of them, and further starts. Each charge's lowest state was then solved again with a free spin and a search for lower electronic states. A charge counts only if it stays at the defect, and its periodic images are removed by this study's own solution of Komsa and Pasquarello's model for layered dielectrics. The single points are only of the charges that HSE06 holds. So small a cell can't show a shallow level. A layer's band edges are calculated apart, in the same functional on a k-mesh, and lined up by the potential at its inner atoms. They are the bulk material's, and lack a thin layer's confinement, though a monolayer's are those of the lone sheet. A crystal's have r²SCAN's shift from spin–orbit coupling, which nothing else has, and a glass's lie in the tails of its bands. No energy has vibrations or temperature.", "known_errors": "Against 10 measured activation energies of H₂'s reaction with dangling bonds and of the H's loss, with zero-point terms, HSE06 was 0.35 eV off on average (16% of their size). That missed our marks, but beat predicting no change between like cases. The others' mean misses were: HISS 0.36 eV (17%), r²SCAN 0.39 eV (18%). At the Si and Ge of a channel, its barriers counted from H₂ in the gas were on average 0.33 eV too low (21%), and its energies to free an H atom 0.48 eV too high (18%). Some of the measured barriers count from H₂ dissolved in the oxide, which could move that first error by 0.1 eV (6%) either way. Those are all in Si, SiGe, SiC or SiO₂, and no other material's, passivant's or step's energy was checked. r²SCAN's anharmonic X–H stretches were on average 2.6% from 12 measured ones, some of them on free surfaces. That failed our check, as it did no better between like cases than predicting no change. Against 10 measured levels of dangling bonds at Si and SiC under SiO₂, HSE06 was 0.58 eV off on average (28% of the gap). That failed our check, as it did no better between like cases than predicting no change. On Si its +1/0 levels were on average 0.31 eV too low (28%), and its 0/−1 levels 0.13 eV too high (12%). On SiC those of a C adatom over a second-layer C, which may not be the measured centre, were 2.01 eV too high (62%). Against 46 measured levels of main-group defects in bulk crystals, placed in the middle of such stacks' channels, HSE06 gave a value for 43, and was 0.13 eV off on average (7% of the gap). That missed our marks, but beat predicting no change between like cases. Against 24 measured levels of transition metals placed likewise, HSE06 was 0.18 eV off on average (13% of the gap). That passed our check. Against 9 measured levels in insulators, which are less surely assigned, HSE06 gave a value for 7, and was 0.54 eV off on average (8% of the insulator's calculated gap), mostly too low. That missed our marks, but beat predicting no change between like cases. Against 36 measured valence offsets at insulators, HSE06 was 0.73 eV off on average (36% of their size), mostly too low. That missed our marks, but beat predicting no change between like cases. HSE06's isotropic hyperfine couplings were a median of 22% from 9 measured ones. That missed our marks, but beat predicting no change between like cases. This stack's HSE06 barrier for holes from MoS₂ into amorphous SiO₂, as a mean over its interfaces, is 1.17 eV (30%) under one laboratory's measurement. A 4×4 k-mesh moved r²SCAN's formation energies of seven defects by up to 0.03 eV (about 1%) in a stack on Si that is 12 Å wide, and a Si vacancy's by 0.18 eV (about 5%) in one of 11 Å. The search for forms had one round unless the method says two, and it can miss a lower one, above all in a glass. After one round, a harder search put some charge over 0.1 eV lower in r²SCAN in 18 of 70 random defects, by 0.55 eV on average (19% of those formation energies) and up to 1.3. After two, a third round did so in 8 of 50 others, by 0.47 eV on average (23% of those formation energies) and up to 1.0. A state with fewer than two unpaired electrons had our DFT code's light search for lower electronic states, and its standard one lowered none of 180 such states. In 139 defects, VASP's r²SCAN levels on the same structures differed by 0.02 eV on average (0.8% of the first layer's HSE06 gap). In 73 cases drawn at random, a wider search from another seed found a passivated form over 0.1 eV lower in r²SCAN for 21, by up to 3.44 eV (74% of its binding energy). In 69 cases, VASP's r²SCAN binding energy on the same structures differed by 0.03 eV on average (0.5%).", "notes": ["In HSE06's charge +3 the passivant has left the vacancy's neighbours, and bonds only to S13. That charge's energies and levels are those of the open vacancy with the passivant beside it.", "In HSE06's charge +2 the passivant has left the vacancy's neighbours, and bonds only to S13. That charge's energies and levels are those of the open vacancy with the passivant beside it.", "The lone interstitial: In HSE06's charge +1 it brings the new bond O174–H184. In HSE06's charge −1 it brings the new bond Si66–H184.", "At a level outside the gap of monolayer MoS₂, one of the two charges would in time give its carrier to those bands. It stays at the defect here, since this thin cell's gap is wider or its own atoms hold it.", "Bare: In HSE06's charge +2 and +1 the whole sheet has slid along the film, as only so small a cell allows. That is in its energy.", "Bare: The defect may have further levels in its own layer's wider gap, since a charge whose orbital lies in the bands of monolayer MoS₂ can't be kept on it here.", "With the passivant: In HSE06's charge +3, +2, 0 and −1 the whole sheet has slid along the film, as only so small a cell allows. That is in its energy.", "With the passivant: In HSE06 the far atoms' potential fits the model of charge +3 poorly, so its correction is less sure.", "With the passivant: The defect may have further levels in its own layer's wider gap, since a charge whose orbital lies in the bands of monolayer MoS₂ can't be kept on it here.", "The interstitial H that some binding energies count from isn't at the named place in every charge. In HSE06 its charge −1 lies 7.2 Å into the amorphous SiO₂.", "Bare: In HSE06's charge +2 and +1 the atoms that have moved or rebonded reach nearly or right across the cell, so that form may need its own periodic images. "], "conventions": "Edges, levels and orbitals count from each functional's own valence edge of monolayer MoS₂, where that layer comes nearest to the bare defect, though a lone interstitial inside that layer counts from the edge at its own place. A built-in field makes that edge vary with depth, which moves any energy that changes the charge. A binding energy is what it takes to remove the passivant, and a reaction energy is negative where passivation gives energy off. An energy at an edge or at mid-gap has the Fermi level there in monolayer MoS₂, and each defect in its lowest held charge. Atoms keep their numbers in the clean stack, added ones follow those, and z runs across the layers. Each near atom is at its periodic image nearest the defect, so a bond may cross the cell's edge. An IAO charge is an atom's charge in our DFT code's intrinsic atomic orbitals.", "band_edges_eV": {"HSE06": {"monolayer MoS₂": {"valence": 0.0, "conduction": 2.12}, "amorphous SiO₂": {"valence": -2.71, "conduction": 4.76}}, "HISS": {"monolayer MoS₂": {"valence": 0.0, "conduction": 2.14}, "amorphous SiO₂": {"valence": -3.34, "conduction": 5.21}}, "TASK": {"monolayer MoS₂": {"valence": 0.0, "conduction": 1.76}, "amorphous SiO₂": {"valence": -2.32, "conduction": 6.17}}, "r²SCAN": {"monolayer MoS₂": {"valence": 0.0, "conduction": 1.73}, "amorphous SiO₂": {"valence": -2.07, "conduction": 4.17}}}, "binding_energy_eV": {"against a free H atom": {"with both in charge +2": {"HSE06": 0.77, "r²SCAN": 0.79}, "with both in charge +1": {"HSE06": 4.13, "HISS": 4.26, "r²SCAN": 4.08}, "with both in charge 0": {"HSE06": 2.09, "HISS": 1.95, "r²SCAN": 2.23}, "at the valence edge": {"HSE06": 2.7, "HISS": 3.08, "r²SCAN": 3.09}, "at mid-gap": {"HSE06": 2.68, "HISS": 2.75, "r²SCAN": 2.71}, "at the conduction edge": {"HSE06": 2.09, "HISS": 1.95, "r²SCAN": 2.23}}, "against interstitial H, as found at one place 5.1 Å into the amorphous SiO₂": {"at mid-gap, where HSE06 gives that the charge +1": {"HSE06": 1.27, "r²SCAN": 1.34}, "at the conduction edge, where HSE06 gives that the charge −1": {"HSE06": 1.28, "r²SCAN": 1.44}}}, "reaction_energy_at_mid-gap_eV": {"exchanging atoms with H₂ molecules": {"HSE06": -0.42, "HISS": -0.49, "r²SCAN": -0.37}}, "effect on the gap of monolayer MoS₂": {"bare, it has a deep level in the gap; with the passivant, it has a deep level in the gap": ["HSE06", "HISS", "r²SCAN"], "bare, it is neutral across the gap; with the passivant, it has a deep level in the gap": ["TASK"]}, "lowest_held_charges_as_the_Fermi_level_rises_through_that_gap": {"bare": {"HSE06": ["+2", "0"], "HISS": ["+2", "0"], "TASK": ["0"], "r²SCAN": ["+2", "0"]}, "passivated": {"HSE06": ["+1", "0"], "HISS": ["+1", "0"], "TASK": ["+1", "0"], "r²SCAN": ["+1", "0"]}}, "charge_transition_levels_eV": {"bare": {"+2/+1, which are never the lowest together in HSE06": {"HSE06": 1.42, "HISS": 1.18, "TASK": 0.14, "r²SCAN": 0.99}, "+2/0": {"HSE06": 0.52, "HISS": 0.37, "TASK": -0.46, "r²SCAN": 0.24}, "+1/0, which are never the lowest together in HSE06": {"HSE06": -0.38, "HISS": -0.43, "TASK": -1.06, "r²SCAN": -0.51}}, "passivated": {"+3/+2, which are never the lowest together in HSE06": {"HSE06": 0.8, "TASK": 0.68}, "+3/+1": {"HISS": -0.76, "TASK": -1.57, "r²SCAN": -0.87}, "+2/+1, which are never the lowest together in HSE06": {"HSE06": -1.93, "TASK": -3.83, "r²SCAN": -2.3}, "+1/0": {"HSE06": 1.65, "HISS": 1.87, "TASK": 1.44, "r²SCAN": 1.34}, "0/−1": {"HSE06": 2.53, "r²SCAN": 2.13}}}, "agreement_of_the_functionals": {"spread_of_the_binding_energy_at_mid-gap": "0.07 eV, or 3% of HSE06's binding energy", "all_give_the_reaction_with_the_elements_one_sign": true}, "bare_at_mid-gap_in_HSE06": [{"charge": "0", "net_spin_moment_mu_B": 0, "atoms": [{"atom": "Si71", "bonds_angstrom": {"O106": 1.618, "O136": 1.647, "O141": 1.662, "Si75": 2.351}, "bond_angles_degrees": [88.2, 101.2, 107.3, 107.8, 109.9, 138.2], "iao_charge": 1.36, "iao_charge_in_the_clean_stack": 1.83}, {"atom": "Si75", "bonds_angstrom": {"O163": 1.615, "O124": 1.634, "O98": 1.657, "Si71": 2.351}, "bond_angles_degrees": [86.6, 104.9, 109.0, 110.0, 112.7, 129.0], "iao_charge": 1.38, "iao_charge_in_the_clean_stack": 1.81}], "distances_across_the_defect_angstrom": {"Si71–Si75": 2.35}, "new_bonds_angstrom": {"Si71–Si75": 2.35}, "largest_move_of_a_host_atom_angstrom": {"within 5 Å": 0.74, "beyond": 0.21}, "localised_orbitals": [{"eV": -1.65, "spin": "both", "filling": 1.0, "share_on_the_near_atoms": 0.7, "largest_shares": {"Si71": 0.17, "Si75": 0.17, "O141": 0.08, "O136": 0.07}}], "included_correction_for_periodic_images_eV": 0.0}], "passivated_in_HSE06": [{"charge": "+3", "net_spin_moment_mu_B": 0, "atoms": [{"atom": "H184", "bonds_angstrom": {"S13": 1.349}, "iao_charge": 0.17}, {"atom": "Si71", "bonds_angstrom": {"O106": 1.587, "O136": 1.588, "O141": 1.62, "O112": 1.79}, "bond_angles_degrees": [100.6, 104.4, 107.8, 111.1, 115.4, 116.8], "iao_charge": 1.83, "iao_charge_in_the_clean_stack": 1.83}, {"atom": "Si75", "bonds_angstrom": {"O163": 1.583, "O98": 1.593, "O124": 1.601, "S4": 2.372}, "bond_angles_degrees": [94.7, 101.9, 108.2, 109.0, 121.2, 122.3], "iao_charge": 1.69, "iao_charge_in_the_clean_stack": 1.81}], "distances_across_the_defect_angstrom": {"Si71–Si75": 4.89}, "new_bonds_angstrom": {"S4–Si75": 2.37, "S13–H184": 1.35, "Si71–O112": 1.79}, "largest_move_of_a_host_atom_angstrom": {"within 5 Å": 3.11, "beyond": 1.51}, "included_correction_for_periodic_images_eV": 1.09}, {"charge": "+2", "net_spin_moment_mu_B": 1, "atoms": [{"atom": "H184", "bonds_angstrom": {"S13": 1.379}, "iao_charge": 0.09}, {"atom": "Si71", "bonds_angstrom": {"O106": 1.585, "O136": 1.589, "O141": 1.617, "O112": 1.799}, "bond_angles_degrees": [100.4, 103.5, 108.2, 110.7, 115.5, 117.4], "iao_charge": 1.83, "iao_charge_in_the_clean_stack": 1.83}, {"atom": "Si75", "bonds_angstrom": {"O163": 1.589, "O124": 1.598, "O98": 1.607, "S4": 2.317}, "bond_angles_degrees": [96.0, 104.4, 107.0, 107.2, 119.9, 123.1], "iao_charge": 1.66, "iao_charge_in_the_clean_stack": 1.81}, {"atom": "Mo12", "bonds_angstrom": {"S5": 2.359, "S14": 2.371, "S44": 2.377, "S43": 2.384, "S4": 2.464, "S13": 2.622}, "iao_charge": 0.4, "iao_charge_in_the_clean_stack": 0.41}], "distances_across_the_defect_angstrom": {"Si71–Si75": 4.89}, "new_bonds_angstrom": {"S4–Si75": 2.32, "S13–H184": 1.38, "Si71–O112": 1.8}, "largest_move_of_a_host_atom_angstrom": {"within 5 Å": 3.02, "beyond": 1.44}, "hirshfeld_spins": {"Mo12": 0.65, "S13": 0.12}, "hyperfine_couplings_MHz": [{"atom": "H184", "isotope": "H-1", "isotropic": 217.6, "principal_values": [216.3, 217.3, 219.2]}, {"atom": "S13", "isotope": "S-33", "isotropic": 165.7, "principal_values": [151.6, 166.4, 179.2]}, {"atom": "Mo12", "isotope": "Mo-95", "isotropic": 55.1, "principal_values": [22.8, 47.9, 94.5]}, {"atom": "Si75", "isotope": "Si-29", "isotropic": -26.4, "principal_values": [-28.9, -25.2, -24.9]}], "localised_orbitals": [{"eV": -0.13, "spin": "up", "filling": 1.0, "share_on_the_near_atoms": 0.31, "largest_shares": {"Mo12": 0.35, "S13": 0.11, "H184": 0.09}}, {"eV": 1.29, "spin": "down", "filling": 0.0, "share_on_the_near_atoms": 0.34, "largest_shares": {"Mo12": 0.2, "S13": 0.08, "H184": 0.08, "Mo26": 0.06}}], "included_correction_for_periodic_images_eV": 0.55}, {"charge": "+1", "net_spin_moment_mu_B": 0, "atoms": [{"atom": "H184", "bonds_angstrom": {"Si75": 1.468}, "iao_charge": -0.17}, {"atom": "Si71", "bonds_angstrom": {"O136": 1.584, "O106": 1.585, "O141": 1.605, "O112": 1.831}, "bond_angles_degrees": [102.0, 103.6, 107.3, 111.9, 113.8, 116.5], "iao_charge": 1.84, "iao_charge_in_the_clean_stack": 1.83}, {"atom": "Si75", "bonds_angstrom": {"H184": 1.468, "O163": 1.611, "O124": 1.627, "O98": 1.646}, "bond_angles_degrees": [103.7, 104.2, 110.4, 111.4, 112.9, 113.7], "iao_charge": 1.55, "iao_charge_in_the_clean_stack": 1.81}], "distances_across_the_defect_angstrom": {"Si71–Si75": 4.55}, "new_bonds_angstrom": {"Si71–O112": 1.83, "Si75–H184": 1.47}, "largest_move_of_a_host_atom_angstrom": {"within 5 Å": 1.22, "beyond": 0.52}, "included_correction_for_periodic_images_eV": 0.1, "near_atoms_angstrom": {"Si71": [0.83, -1.01, 2.47], "O141": [-0.29, -2.03, 1.94], "O136": [0.26, 0.42, 2.82], "O106": [2.15, -1.06, 1.59], "O163": [-2.37, -1.69, -0.48], "O124": [-2.82, 0.96, -0.08], "Si75": [-3.17, -0.57, 0.36], "O98": [-2.56, -0.68, 1.88], "O156": [-1.69, 2.06, 2.0], "S10": [1.28, 0.0, -3.23], "Si56": [-0.46, 1.88, 2.99], "Si53": [-1.8, -1.9, 2.57], "Si60": [-2.84, 2.26, 0.88], "S4": [-1.88, 0.0, -3.24], "O128": [0.65, 3.0, 2.65], "S13": [-0.31, 2.75, -3.22], "O112": [1.25, -1.72, 4.11], "O132": [-1.4, -1.57, 4.14], "H184": [-4.63, -0.78, 0.36], "S24": [2.87, 2.75, -3.23]}}, {"charge": "0", "net_spin_moment_mu_B": 1, "atoms": [{"atom": "H184", "bonds_angstrom": {"Si71": 1.467}, "iao_charge": -0.18}, {"atom": "Si71", "bonds_angstrom": {"H184": 1.467, "O106": 1.606, "O136": 1.637, "O141": 1.643}, "bond_angles_degrees": [107.3, 108.4, 108.7, 109.3, 110.6, 112.6], "iao_charge": 1.57, "iao_charge_in_the_clean_stack": 1.83}, {"atom": "Si75", "bonds_angstrom": {"O163": 1.624, "O124": 1.635, "O98": 1.642}, "bond_angles_degrees": [104.4, 106.2, 113.0], "iao_charge": 1.33, "iao_charge_in_the_clean_stack": 1.81}], "distances_across_the_defect_angstrom": {"Si71–Si75": 3.77}, "new_bonds_angstrom": {"Si71–H184": 1.47}, "largest_move_of_a_host_atom_angstrom": {"within 5 Å": 2.58, "beyond": 1.21}, "hirshfeld_spins": {"Si75": 0.59}, "hyperfine_couplings_MHz": [{"atom": "Si75", "isotope": "Si-29", "isotropic": -1016.5, "principal_values": [-1127.7, -961.5, -960.4]}, {"atom": "O124", "isotope": "O-17", "isotropic": -74.4, "principal_values": [-87.4, -68.2, -67.5]}, {"atom": "S4", "isotope": "S-33", "isotropic": 76.7, "principal_values": [75.0, 76.4, 78.8]}, {"atom": "O163", "isotope": "O-17", "isotropic": -37.4, "principal_values": [-67.6, -22.9, -21.7]}], "localised_orbitals": [{"eV": 0.62, "spin": "up", "filling": 1.0, "share_on_the_near_atoms": 0.83, "largest_shares": {"Si75": 0.49, "O98": 0.08, "O163": 0.08}}], "included_correction_for_periodic_images_eV": -0.02}, {"charge": "−1", "net_spin_moment_mu_B": 0, "atoms": [{"atom": "H184", "bonds_angstrom": {"Si71": 1.463}, "iao_charge": -0.17}, {"atom": "Si71", "bonds_angstrom": {"H184": 1.463, "O106": 1.612, "O141": 1.643, "O136": 1.645}, "bond_angles_degrees": [107.4, 107.8, 108.1, 109.3, 112.0, 112.2], "iao_charge": 1.56, "iao_charge_in_the_clean_stack": 1.83}, {"atom": "Si75", "bonds_angstrom": {"O163": 1.657, "O124": 1.674, "O98": 1.703}, "bond_angles_degrees": [96.6, 101.3, 106.2], "iao_charge": 1.07, "iao_charge_in_the_clean_stack": 1.81}], "distances_across_the_defect_angstrom": {"Si71–Si75": 3.78}, "new_bonds_angstrom": {"Si71–H184": 1.46}, "largest_move_of_a_host_atom_angstrom": {"within 5 Å": 2.08, "beyond": 1.3}, "hirshfeld_spins": {"Si75": -0.19, "Mo9": 0.07, "Mo12": 0.04, "Mo41": 0.03}, "localised_orbitals": [{"eV": 1.85, "spin": "down", "filling": 1.0, "share_on_the_near_atoms": 0.72, "largest_shares": {"Si75": 0.43, "S4": 0.07, "O163": 0.07, "O98": 0.07}}, {"eV": 2.35, "spin": "up", "filling": 1.0, "share_on_the_near_atoms": 0.48, "largest_shares": {"Si75": 0.27, "Mo12": 0.08, "S4": 0.06, "Mo9": 0.05}}], "included_correction_for_periodic_images_eV": 0.1}], "hydrogen's_vibrations_in_r²SCAN": {"charge": "+1", "stretches_with_only_that_bond's_atoms_moving_per_cm": [{"bond": "Si75–H184", "length_angstrom": 1.471, "with_H": {"harmonic": 2282, "anharmonic_fundamental": 2216}, "with_D": {"harmonic": 1642, "anharmonic_fundamental": 1608}}], "harmonic_modes_of_its_H_with_all_other_atoms_held_per_cm": [784, 827, 2246], "their_zero_point_energy_eV": {"H": 0.239, "D": 0.169}}, "higher_forms_with_the_passivant": {"charge +3": {"HSE06": [{"eV_higher": 0.11, "net_spin_moment_mu_B": 0, "new_bonds_angstrom": {"S4–Si75": 2.27, "Si71–O112": 1.79, "O124–H184": 1.02}}], "r²SCAN": [{"eV_higher": 0.13, "net_spin_moment_mu_B": 0, "new_bonds_angstrom": {"S4–Si75": 2.29, "Si71–O112": 1.79, "O124–H184": 1.03}}, {"eV_higher": 0.47, "net_spin_moment_mu_B": 0, "new_bonds_angstrom": {"S4–Si75": 2.3, "Si71–O112": 1.73, "O141–H184": 0.98}}, {"eV_higher": 0.82, "net_spin_moment_mu_B": 0, "new_bonds_angstrom": {"S4–Si75": 2.22, "Si71–O112": 1.77, "O98–H184": 0.98}}, {"eV_higher": 1.13, "net_spin_moment_mu_B": 0, "new_bonds_angstrom": {"S4–Si75": 2.32, "Si71–O112": 1.76, "O136–H184": 1.05}}]}, "charge +1": {"HSE06": [{"eV_higher": 0.06, "net_spin_moment_mu_B": 0, "new_bonds_angstrom": {"S4–Si75": 2.4, "Si71–H184": 1.46}}], "r²SCAN": [{"eV_higher": 0.17, "net_spin_moment_mu_B": 0, "new_bonds_angstrom": {"S4–Si75": 2.43, "Si71–H184": 1.47}}, {"eV_higher": 0.45, "net_spin_moment_mu_B": 0, "new_bonds_angstrom": {"Si71–H184": 1.66, "Si75–H184": 1.72}}, {"eV_higher": 0.49, "net_spin_moment_mu_B": 0, "new_bonds_angstrom": {"Si71–H184": 1.48}}, {"eV_higher": 1.07, "net_spin_moment_mu_B": 0, "new_bonds_angstrom": {"Si71–Si75": 2.38, "O98–H184": 0.99}}, {"eV_higher": 1.14, "net_spin_moment_mu_B": 0, "new_bonds_angstrom": {"Si71–Si75": 2.36, "O141–H184": 0.98}}, {"eV_higher": 1.34, "net_spin_moment_mu_B": 0, "new_bonds_angstrom": {"Si71–Si75": 2.34, "O124–H184": 0.98}}, {"eV_higher": 1.58, "net_spin_moment_mu_B": 0, "new_bonds_angstrom": {"Si71–Si75": 2.35, "O106–H184": 0.98}}, {"eV_higher": 2.2, "net_spin_moment_mu_B": 0, "new_bonds_angstrom": {"Si71–O112": 1.83, "H178–H184": 0.76}, "broken_bonds_angstrom": {"O163–H178": 2.44}}, {"eV_higher": 3.23, "net_spin_moment_mu_B": 0, "new_bonds_angstrom": {"S4–Si75": 2.32, "S13–H184": 1.43, "Si71–O112": 1.81}}]}, "charge 0": {"r²SCAN": [{"eV_higher": 0.13, "net_spin_moment_mu_B": 1, "new_bonds_angstrom": {"Si75–H184": 1.47}}, {"eV_higher": 0.7, "net_spin_moment_mu_B": 1, "new_bonds_angstrom": {"Si75–H184": 1.47}}]}, "charge −1": {"r²SCAN": [{"eV_higher": 0.25, "net_spin_moment_mu_B": 0, "new_bonds_angstrom": {"Si75–H184": 1.46}}]}}, "charges_tried_and_not_held_with_the_passivant": {"HISS": {"+2": "the charge or a change of bonds went elsewhere in the stack", "−1": "an electron lay in the stack's own empty states, wholly or in part"}, "TASK": {"−1": "an electron lay in the stack's own empty states, wholly or in part"}}, "run_times": ["r²SCAN relaxation in our DFT code, 49 runs (182 to 184 atoms): 63 to 1,549 s each on 16 vCPUs (AMD EPYC, AMD EPYC 9755, AMD EPYC 9R45, Intel Xeon, Intel Xeon 6975P-C, Intel Xeon Platinum 8488C).", "search of the defect's forms with the learned potential PET-MAD, 6 runs (182 to 184 atoms): 215 to 457 s each on 16 vCPUs (AMD EPYC, Intel Xeon).", "r²SCAN single point with a search for lower states in our DFT code, 7 runs (182 to 184 atoms): 199 to 716 s each on 16 vCPUs (AMD EPYC, AMD EPYC 9755, Intel Xeon).", "r²SCAN rough single points on the proposed forms in our DFT code, 14 runs (182 to 184 atoms): 19 to 239 s each on 16 vCPUs (AMD EPYC, AMD EPYC 9755, Intel Xeon, Intel Xeon 6975P-C).", "relaxations with a learned potential, and not DFT, 19 runs (182 to 184 atoms): 4 to 17 s each on one shared H100.", "HSE06 relaxation in our DFT code, 7 runs (182 to 184 atoms): 324 to 2,101 s each on 16 vCPUs (AMD EPYC, AMD EPYC 9755, Intel Xeon).", "HSE06 single point with a search for lower states in our DFT code, 4 runs (182 to 183 atoms): 909 to 1,366 s each on 16 vCPUs (AMD EPYC, Intel Xeon).", "HISS single point with a search for lower states in our DFT code, 4 runs (182 to 183 atoms): 1,029 to 2,107 s each on 16 vCPUs (AMD EPYC, Intel Xeon).", "TASK single point with a search for lower states in our DFT code, 4 runs (182 to 183 atoms): 193 to 707 s each on 16 vCPUs (AMD EPYC, Intel Xeon).", "r²SCAN relaxation in our DFT code, 31 runs (183 atoms): 13 to 36 s each on one H100.", "r²SCAN single point with a search for lower states in our DFT code, 5 runs (183 atoms): 12 to 32 s each on one H100.", "HSE06 relaxation in our DFT code, 7 runs (183 atoms): 16 to 27 s each on one H100.", "HSE06 single point with a search for lower states in our DFT code, 8 runs (183 to 184 atoms): 32 to 73 s each on one H100.", "HISS single point with a search for lower states in our DFT code, 5 runs (183 atoms): 50 to 214 s each on one H100.", "TASK single point with a search for lower states in our DFT code, 5 runs (183 atoms): 13 to 36 s each on one H100.", "r²SCAN displacements of hydrogen in our DFT code (183 atoms): 451 s on 16 vCPUs (AMD EPYC 9755)."]}